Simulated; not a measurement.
{"formula": "AgCuAl2S4", "space_group": "I-42m", "property": "point defect", "of": {"defect": "Cu on Al's site"}, "method": {"name": "r²SCAN supercell at one k-point, searched from several starting structures in PBEsol, corrected for its size, and set against HSE06's band edges", "program": "VASP 6.6.1, with our DFT code for the band edges and the permittivity, and pydefect 0.10.1 for the correction"}, "notes": ["Charges from +2 to −4 were calculated, in a supercell of 48 atoms whose images lie 10.1 Å apart. There, at one mean-value k-point, away from Γ, VASP relaxed 25 defect structures with PBEsol, and then, with r²SCAN, the best at each charge that the defect held. A relaxation stops, often at its first step in the second functional, once it is predicted to gain under 4 meV more in the first or 8 meV in the second, and that gain is counted. One that runs out of steps may have up to 50 meV left. The size correction (after Kumagai and Oba) uses a static permittivity of 7.4 to 7.9 by axis.", "The remaining notes are on the crystal's structure and ground state.", "r²SCAN puts Cu's and Ag's filled d levels too high, so such a compound's gap is typically 0.6 to 1.1 eV too narrow, and can close."], "caution": "Some of these results are doubtful; see the notes after them.", "structure": {"cell": {"a": 5.307, "c": 11.192}, "sites": [["Ag", "2a", 0, 0, 0], ["Cu", "2b", 0, 0, 0.5], ["Al", "4d", 0, 0.5, 0.25], ["S", "8i", 0.2329, 0.2329, 0.3651]], "relaxed_in": "r²SCAN", "starting_structure": "a calculated one from the Alexandria database"}, "values": {"host_band_gap_eV": 2.58, "stable_charges": [2, 0, -1, -2], "transition_levels": [{"charges": "+2/0", "above_valence_band_eV": 0.19, "below_conduction_band_eV": 2.39}, {"charges": "0/-1", "above_valence_band_eV": 0.31, "below_conduction_band_eV": 2.26, "kind": "probably a shallow acceptor"}, {"charges": "-1/-2", "above_valence_band_eV": 1.59, "below_conduction_band_eV": 0.98}], "formation_energy_with_fermi_level_at_valence_band_top_eV": {"+2": 0.59, "+1": 1.2, "0": 0.97, "-1": 1.28, "-2": 2.87}, "formation_energy_with_fermi_level_in_mid_gap_eV": -0.01, "growth_for_these_energies": {"favours_the_defect": "most", "chemical_potentials_from_elements_at_0_K_eV": {"Cu": -0.23, "Al": -2.88}, "in_equilibrium_with": ["the phases into which the crystal would decompose, in its place", "solid CuAlS₂ from the Materials Project", "solid Cu₃AlS₄ from our own calculations"]}, "opposite_growth": {"chemical_potentials_from_elements_at_0_K_eV": {"Cu": -0.23, "Al": -1.65}, "in_equilibrium_with": ["the phases into which the crystal would decompose, in its place", "elemental Ag", "solid AgAlS₂ from the Materials Project", "solid CuAlS₂ from the Materials Project", "solid CuAl₅S₈ from the Materials Project"], "adds_to_formation_energy_eV": 1.24}, "unpaired_electrons": {"+2": 4, "0": 2, "-1": 1, "-2": 0}, "capture_of_a_carrier": {"charge_before": -2, "captures": "hole", "zero_phonon_line_eV": 1.59, "relaxation_energy_eV": 0.1, "mean_phonon_energy_meV": null, "huang_rhys_factor": null, "classical_barrier_to_nonradiative_capture_eV": null, "emission_peak_if_radiative_eV": 1.49, "emission_width_at_300_K_eV": 0.17}}, "ground_state": {"method": "r²SCAN", "program": "our DFT code", "energy_above_hull_meV_per_atom": 39, "magnetic_order": "none"}, "notes_on_the_results": {"notes": ["Aligned by the mean electrostatic potential, HSE06's valence-band top lies 0.71 eV below r²SCAN's, and its conduction-band bottom 0.04 eV above r²SCAN's, whose gap is 1.82 eV with the supercell's settings. Unless it is said below, a deep level stays put while those edges move, so its depth changes by that edge's shift.", "The level (+2/0) takes more than one electron at once (negative U), and there the charge +1 lies 0.42 eV higher. At a charge of +2 and 0 the hole has a wide orbital made of the band's own states, so that hole's energy is counted from the valence-band top, and moves with it from r²SCAN to HSE06.", "At a charge of −2, it has 4 S at 2.32 Å, where Al had 4 S at 2.28 Å. At a charge of −1, with one unpaired electron, it has 4 S at 2.31 Å, where Al had 4 S at 2.28 Å. At a charge of 0, with two unpaired electrons and 33% of the atoms' spin on three Cu, it has 4 S at 2.30 Å, where Al had 4 S at 2.28 Å. At a charge of +2, with four unpaired electrons, it has 4 S at 2.28 Å, where Al had 4 S at 2.28 Å.", "These energies put the crystal 39 meV per atom above its competing phases of other formulas, so it is taken as level with them, which narrows the chemical potentials' range or fixes them.", "At a charge of −2 the defect can capture a hole from the valence-band top, which frees 1.59 eV. The atoms then move, by 0.7 amu^½ Å in mass-weighted distance, and give 0.10 eV to phonons, so the emission peaks at 1.49 eV. Of that relaxation, 0.08 eV is the correction for the cell's size, mostly for the ions' polarisation beyond it. The motion and its forces are only those within the cell. They relax too little within the cell for the phonons' energy to be told from noise, but by a classical estimate the band is 0.17 eV wide at half its height at 300 K. As it came, that energy is 41 meV, for a Huang–Rhys factor of 2.5, which is only for information. The two states' parabolas cross 5.4 eV up, which is the classical barrier to capture without light. Any error in HSE06's gap passes into these energies. With so little relaxation the barrier can't be told from noise either. In our tests in GaN, this method's emission peaks were 0.15 to 0.9 eV too low.", "Where Cu has a partly filled d or f shell, its levels are less sure, since r²SCAN misplaces such a shell. That near the valence-band top, and at so high a charge, (+2/0) may not lie in the gap at all, given the error of the correction for the cell's size.", "With the Fermi level at the valence-band top, the formation energy is 6.88 eV at a charge of −3 and 10.30 eV at −4. By these runs those charges are never stable, and in a larger cell the defect may not keep them.", "With the Fermi level less than 1.30 eV below the conduction-band bottom its energy is below zero, so it would form until it had pushed the Fermi level back.", "The level (0/−1) is probably shallow, since nearly all of its depth is the correction for the cell's size. Each charge's spin was chosen at a k-point that splits degenerate levels, and in PBEsol unless another came close there, so a higher one may be the true one. Only the nearest neighbours are listed, so longer bonds may be left out. HSE06 often makes so wide a gap too narrow, by a few tenths of an eV or, in the widest, by over 2 eV, so levels may lie further from one edge or both than is given, and one just inside the true gap may be missed. The edges' error also passes into the formation energies of charged states, and of those with a shallow or localised carrier."], "on_the_method": {"known_error": "This sort of defect wasn't checked systematically, but donors' levels deeper than 0.1 eV were 0.4 eV from measured ones on average, and anion vacancies' 0.6 eV; formation energies were 0.5 eV off for Schottky and Frenkel pairs, nearly all in halides, and a like calculation of neutral oxygen vacancies was 0.8 eV off."}}, "run_times": {"this_property": ["Our DFT code, r²SCAN single point (8 atoms, 75 k-points): 5 s on 4 vCPUs (Intel Xeon 6975P-C).", "Our DFT code, HSE06 single point with band energies (8 atoms, 75 k-points, bands at 2 k-points): 33 s on 16 vCPUs (AMD EPYC).", "Our DFT code, r²SCAN single point with band energies (8 atoms, 147 k-points, bands at 4 k-points): 4 s on 4 vCPUs (Intel Xeon 6975P-C).", "Our DFT code, r²SCAN DFPT Γ-point phonons, permittivity and Born charges with their ground state (8 atoms, 5×5×5 k-mesh, further k-points of its own for the field's response): 32 s on 16 vCPUs (AMD EPYC).", "pydefect, finite-size charge corrections, 35 runs: 2 to 4 s each on 4 vCPUs, summing to 93 s.", "Its runs, timed or not, include those on the perfect crystal, and any on an element, but not those behind its hull of competing phases."]}}